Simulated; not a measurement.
{"material": "amorphous La₂O₃", "defect": "Na in place of La", "method": "These results are calculated by density functional theory, in the hybrid HSE06 unless a key names another functional. The film is modelled by 6 periodic cells, with no surface, which were chosen from 9 for a low energy and a wide gap. First the learned potential PET-MAD-S 1.6 quenched them from the melt at about 400 K/ps, with springs to keep hot anions from pairing. r²SCAN then aged each by keeping whichever of over 100 local disturbances lowered it, and r²SCAN+rVV10 relaxed it to zero stress. Plain r²SCAN then relaxed its atoms once more. Each site is a random La atom of a cell. The film only relaxes about the defect, and isn't melted or annealed with it, so an impurity that was there during growth may be bonded otherwise. Our plane-wave PAW DFT code relaxed each charge at fixed volume and spin, first in r²SCAN (500 eV) from distorted starts and from the neighbouring charges' structures, and then in HSE06 (450 eV) from the best of those, at Γ. Spin–orbit coupling and zero-point motion are left out. Charged cells have Kumagai and Oba's correction, and vertical levels that of Gake et al., both in our own code, with the film's dielectric constants from perturbation theory in r²SCAN, at Γ in one to three of its cells.", "known_error": "In our tests, mostly on vacancies, H and main-group guests in oxides and nitrides, a site's thermodynamic level in HSE06 moved by 0.05 eV in VASP at the same structures (root mean square), by 0.2 in a cell four times as large, and by 0.2 with 60% more starts, which moved a mean of six sites by 0.1. Most hardly moved, and a few by 1 eV or more. Those starts moved HSE06's vertical levels by 0.4 eV, and formation energies in both HSE06 and r²SCAN by 0.2, apart from two sites in Si₃N₄. Where we compared them, HSE06's gaps of such cells lay from about 1.5 eV under measured ones (SiO₂ and AlN) to about 1 over (Nb₂O₅), so whether a level near an edge is in a real film's gap isn't settled.", "check_against_measurements": "In HSE06, eleven vertical levels in amorphous oxides were 0.9 eV from measured absorption, photoemission and detrapping energies (root mean square), which misses our bar of 0.6, though an absorption also has the attraction that these leave out. The error in a change was 1.2 eV, against 2.1 for predicting none. HSE06's thermodynamic levels in two silicate glasses failed against redox potentials in melts: under 80% of pairs were in order, and changes were worse than predicting none. A melt compensates each charge and these cells don't, and the errors follow the defect's charge, by about 1 eV for each unit.", "definitions": "A level is the Fermi level at which two relaxed charges are equal in energy, whatever barrier lies between them. A vertical level keeps the atoms of its first charge, and has no attraction between electron and hole. Each method's edges are its own highest filled and lowest empty levels of the same cell with nothing added. They can be tail states, and they and the film's own traps can lie on the miscoordinated atoms that a fast quench leaves. U is the level at which a charge gains an electron less that at which it loses one. It is given only at sites where every carrier is on or beside the defect, and the spin on the Na changes in both steps with no bond between anions made or broken, so its mean needn't be the difference of the mean levels. A carrier counts as spread if under about half of it lies in a sphere of 15 atoms' volume. So small a cell can't hold a shallow, hydrogen-like state. A state with no unpaired electron is spin-restricted. Each method has its own state of each charge, which is the lowest that it found, except that one with a spread carrier has to be 0.7 eV lower to count, and one with a carrier trapped elsewhere 0.5 eV. Charges that weren't tried can be lower, as the film itself can trap further carriers. A bond is any contact within 0.45 Å of the covalent radii's sum that no third atom bridges at over 80°. Formation energies have the Fermi level at the method's own valence edge, and exchange atoms with bcc Na and double hcp La. They leave out what the glass itself gained, where undoing the defect shows a gain. If the Na held all the change, its formal valence would be the charge plus 3. An atom's spin or share is that in its Voronoi cell.", "charges_tried": ["0", "−1", "−2"], "site": "4 of 6", "place_angstrom": [7.84, 1.66, 11.31], "bonds_of_the_La_that_was_there_in_r2scan": "O at 2.26, O at 2.32, O at 2.35, O at 2.36, O at 2.69, O at 3.08 Å", "the_host_cells_atoms_by_number_of_bonds_in_r2scan": {"La": {"5": 1, "6": 29, "7": 12}, "O": {"3": 2, "4": 48, "5": 13}}, "structure_before_relaxing_made_from_the_r2scan_host": {"lattice_angstrom": [[11.757, 0.444, 0.135], [0.454, 12.668, -0.64], [0.139, -0.635, 12.331]], "positions_angstrom": {"La1": [8.71, 5.43, 1.19], "La2": [9.55, 11.95, 7.87], "La3": [7.86, 2.36, 2.75], "La4": [1.95, 3.36, 6.98], "La5": [11.93, 8.4, 2.04], "La6": [4.25, 1.99, 0.21], "La7": [10.74, 0.7, 5.07], "La8": [5.92, 7.7, 11.26], "La9": [7.96, 8.59, 8.49], "La10": [1.58, 0.22, 9.69], "La11": [5.89, 8.88, 5.01], "La12": [4.77, 3.44, 4.09], "La13": [8.48, 4.96, 9.33], "La14": [11.64, 6.86, 7.69], "La15": [9.58, 9.23, 5.08], "La16": [0.75, 4.05, 10.49], "La17": [1.77, 1.39, 3.23], "La18": [6.97, 2.6, 7.31], "La19": [8.02, 5.66, 5.15], "La20": [7.64, 12.29, 4.85], "La21": [10.27, 7.35, 11.23], "La22": [2.16, 4.77, 1.53], "La23": [5.25, -0.96, 9.1], "La24": [11.74, 10.65, 10.45], "La25": [5.3, 6.48, 2.18], "La26": [1.14, 10.42, 6.13], "La27": [3.4, 10.69, 11.77], "La28": [4.45, 4.34, 10.56], "La29": [5.99, 12.09, 1.92], "La30": [3.02, 10.23, 2.89], "La31": [3.41, 8.79, 8.27], "La32": [8.03, 10.83, 11.3], "La33": [2.44, 7.03, 4.78], "La34": [10.4, 11.67, 1.53], "La35": [8.1, 8.89, 1.88], "La36": [10.56, 2.59, 7.92], "La37": [-0.41, 4.47, 4.18], "La38": [3.42, 0.09, 6.18], "La39": [2.16, 7.85, -0.99], "La40": [11.33, 1.46, 12.9], "La41": [5.42, 6.02, 7.64], "O42": [1.22, 5.28, 5.9], "O43": [2.26, 9.37, 10.19], "O44": [12.27, 3.6, 2.28], "O45": [11.42, 0.79, 2.72], "O46": [8.13, 8.54, 11.21], "O47": [9.83, 7.42, 1.35], "O48": [8.14, 11.16, 1.25], "O49": [3.04, 2.19, 5.17], "O50": [7.15, 7.37, 3.6], "O51": [9.23, 4.46, 3.45], "O52": [9.61, 6.99, 8.87], "O53": [2.68, 3.68, -0.59], "O54": [0.21, 11.49, 8.22], "O55": [11.57, 2.82, 5.55], "O56": [4.14, 5.89, 12.44], "O57": [7.67, 10.12, 3.98], "O58": [8.8, 4.18, 7.06], "O59": [11.78, 2.26, 10.63], "O60": [3.45, 11.12, 7.32], "O61": [9.78, 4.99, 11.3], "O62": [6.14, 4.03, 8.84], "O63": [3.19, -0.22, 2.12], "O64": [0.87, 6.11, 3.08], "O65": [4.05, 6.95, 9.64], "O66": [11.14, 9.86, 0.01], "O67": [1.39, 9.01, 4.0], "O68": [4.2, 7.62, 6.37], "O69": [7.09, 7.39, 6.56], "O70": [13.69, 14.31, 7.12], "O71": [5.5, 10.52, 0.1], "O72": [5.76, 9.51, 9.17], "O73": [6.49, 4.34, 2.66], "O74": [6.12, 1.35, 4.09], "O75": [7.22, -0.28, 10.12], "O76": [0.99, 5.61, 12.44], "O77": [6.4, 1.03, 0.96], "O78": [5.87, 2.76, 11.55], "O79": [8.88, 1.02, 6.71], "O80": [3.78, -0.25, 10.81], "O81": [12.29, 7.08, 9.96], "O82": [5.61, 0.5, 7.2], "O83": [6.84, 6.63, 9.42], "O84": [1.34, 8.31, 6.98], "O85": [6.98, 7.05, 0.62], "O86": [3.42, 2.74, 2.22], "O87": [8.81, 0.43, 3.86], "O88": [9.71, -0.54, 12.38], "O89": [10.12, 6.95, 5.48], "O90": [10.69, 11.2, 5.74], "O91": [6.01, 4.39, 5.95], "O92": [0.95, -0.69, 11.87], "O93": [3.63, 5.39, 3.43], "O94": [8.66, 2.35, 9.26], "O95": [4.29, 8.31, 3.43], "O96": [7.96, 10.53, 6.83], "O97": [9.0, 3.03, 0.78], "O98": [5.02, 11.23, 4.12], "O99": [2.27, 9.46, 0.83], "O100": [10.22, 9.7, 2.94], "O101": [9.67, 10.15, 9.38], "O102": [11.62, 4.51, 8.41], "O103": [2.73, 4.11, 9.02], "O104": [1.92, 11.98, 4.32], "Na105": [7.84, 1.66, 11.31]}}, "gap_in_hse06_ev": 4.81, "gap_in_r2scan_ev": 3.78, "levels": [{"charges": "0/−1", "above_valence_edge_in_hse06_ev": 1.96, "below_conduction_edge_in_hse06_ev": 2.85, "above_valence_edge_in_r2scan_ev": 1.11, "notes_on_hse06": ["Here the spin changes on the atoms beside the Na, and hardly on the Na itself."]}, {"charges": "−1/−2", "above_valence_edge_in_hse06_ev": 1.03, "below_conduction_edge_in_hse06_ev": 3.78, "above_valence_edge_in_r2scan_ev": 0.37, "notes_on_hse06": ["Here the spin changes on the atoms beside the Na, and hardly on the Na itself."]}, {"charges": "0/−2", "above_valence_edge_in_hse06_ev": 1.5, "below_conduction_edge_in_hse06_ev": 3.32, "above_valence_edge_in_r2scan_ev": 0.74}], "vertical_levels": [{"from_charge": "−1", "to_charge": "−2", "above_valence_edge_in_hse06_ev": 2.6, "below_conduction_edge_in_hse06_ev": 2.21}], "states_in_hse06": [{"charge": "0", "unpaired_electrons": 0, "carriers": "on or beside the defect", "lowest_of_the_charges_tried_at_fermi_levels": "below 1.50 eV", "formation_energy_in_r2scan_ev": 6.99, "bonds_of_the_added_Na": "O at 2.32, O at 2.33, O at 2.36, O at 2.38, O at 2.56 Å", "new_bonds_between_anions": ["O78–O94 at 1.46 Å"], "other_minima": [{"uncorrected_energy_over_this_in_hse06_ev": 0.16, "unpaired_electrons": 0}], "unpaired_electrons_tried_in_either_method": [0, 2], "starts": {"HSE06": 2, "r²SCAN": 20}, "largest_force_ev_per_angstrom": 0.038, "relaxed_positions_of_atoms_that_moved_over_0.15_angstrom": {"La3": [7.69, 2.23, 2.52], "La4": [2.25, 3.6, 7.33], "La13": [8.49, 4.99, 9.7], "La16": [0.54, 3.91, 10.72], "La18": [6.6, 2.63, 7.64], "La19": [8.04, 5.79, 5.03], "La21": [10.16, 7.47, 11.28], "La23": [5.29, -0.79, 9.23], "La24": [11.81, 10.43, 10.41], "La28": [4.27, 4.36, 10.44], "La31": [3.51, 8.91, 8.23], "La32": [8.21, 10.95, 11.23], "La36": [10.77, 2.57, 7.97], "La39": [2.14, 7.76, -1.19], "La40": [11.16, 1.28, 12.82], "O42": [1.33, 5.29, 6.04], "O44": [12.37, 3.66, 2.42], "O46": [8.02, 8.59, 11.1], "O51": [9.37, 4.73, 3.47], "O55": [11.33, 2.82, 5.71], "O56": [4.26, 5.86, 12.34], "O58": [8.68, 3.54, 8.05], "O59": [11.62, 2.11, 10.52], "O61": [10.0, 5.01, 11.42], "O62": [4.55, 3.87, 8.04], "O63": [3.22, -0.07, 2.01], "O65": [4.1, 7.05, 9.55], "O66": [10.95, 9.91, 0.08], "O70": [13.88, 14.56, 7.33], "O71": [5.26, 10.28, 0.34], "O72": [5.8, 9.62, 9.03], "O75": [7.37, -0.26, 10.01], "O78": [5.62, 2.29, 10.59], "O79": [8.77, 0.94, 6.85], "O81": [12.07, 7.8, 10.0], "O83": [6.75, 6.43, 9.36], "O89": [10.16, 6.93, 5.65], "O91": [6.39, 4.35, 5.96], "O94": [6.64, 3.25, 10.16], "O96": [8.15, 10.39, 6.76], "O99": [2.11, 9.38, 0.83], "O103": [2.25, 4.82, 9.53], "Na105": [7.71, 1.54, 11.43]}}, {"charge": "−1", "unpaired_electrons": 1, "carriers": "on or beside the defect", "formation_energy_in_r2scan_ev": 8.11, "correction_included_in_hse06_ev": 0.25, "bonds_of_the_added_Na": "O at 2.25, O at 2.35, O at 2.37, O at 2.39 Å", "atoms_with_most_spin": [{"atom": "O78", "spin": 0.9, "from_the_added_atom_angstrom": 2.4, "bonds": "Na at 2.37, La at 2.51, La at 2.57 Å"}], "other_minima": [{"uncorrected_energy_over_this_in_hse06_ev": 0.22, "unpaired_electrons": 1}], "unpaired_electrons_tried_in_either_method": [1], "starts": {"HSE06": 4, "r²SCAN": 12}, "largest_force_ev_per_angstrom": 0.029, "relaxed_positions_of_atoms_that_moved_over_0.15_angstrom": {"La3": [7.75, 2.17, 2.49], "La6": [4.5, 2.13, 0.14], "La28": [4.39, 4.57, 10.5], "La29": [5.94, 11.95, 1.92], "La32": [8.11, 10.99, 11.31], "La36": [10.41, 2.73, 7.75], "O46": [8.09, 8.65, 11.05], "O51": [9.23, 4.67, 3.41], "O53": [2.96, 3.78, -0.55], "O56": [4.21, 6.07, 12.4], "O59": [11.97, 2.32, 10.85], "O63": [3.14, -0.36, 2.24], "O70": [13.96, 14.34, 7.17], "O73": [6.4, 4.17, 2.36], "O77": [6.33, 0.91, 1.05], "O78": [6.26, 3.21, 11.6], "O80": [3.81, -0.12, 10.9], "O86": [3.48, 2.61, 2.12], "O88": [9.79, -0.66, 12.48], "O94": [8.64, 2.46, 9.12], "Na105": [8.05, 1.72, 11.17]}}, {"charge": "−2", "unpaired_electrons": 0, "lowest_of_the_charges_tried_at_fermi_levels": "above 1.50 eV", "formation_energy_in_r2scan_ev": 8.47, "correction_included_in_hse06_ev": 0.62, "bonds_of_the_added_Na": "O at 2.27, O at 2.28, O at 2.40, O at 2.46 Å", "unpaired_electrons_tried_in_either_method": [0], "starts": {"HSE06": 2, "r²SCAN": 11}, "largest_force_ev_per_angstrom": 0.016, "relaxed_positions_of_atoms_that_moved_over_0.15_angstrom": {"La3": [7.67, 2.13, 2.43], "La29": [5.92, 11.89, 1.93], "La32": [8.12, 10.99, 11.3], "La36": [10.47, 2.7, 7.79], "O46": [8.1, 8.64, 11.09], "O51": [9.31, 4.79, 3.4], "O59": [11.89, 2.28, 10.76], "O63": [3.12, -0.35, 2.22], "O70": [13.88, 14.33, 7.16], "O71": [5.35, 10.43, 0.12], "O74": [6.04, 1.22, 4.04], "O77": [6.28, 0.81, 1.05], "O88": [9.79, -0.66, 12.48], "O94": [8.66, 2.46, 9.11], "Na105": [7.79, 1.81, 11.11]}}]}